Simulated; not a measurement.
{"conductor": "Al3Sc (L12)", "boundary": "Σ5 (210)[001] symmetric tilt boundary", "disorientation_deg": 36.9, "guest": "C as an interstitial", "series": ["The resistance that guests add to the Σ5 (210)[001] symmetric tilt boundary of Al3Sc (L12)", "The resistance that C adds to conductors' grain boundaries"], "method": "Landauer transmission at zero bias between two semi-infinite perfect crystals, from plane-wave PAW DFT in our DFT code, in r²SCAN, PBEsol and LAK (the meta-GGA of Lebeda, Aschebrock and Kümmel), all on one structure. The junction's potential comes from a slab of 107 atoms, with about 15 Å or more of each crystal, k-points that span 38 Å or more, a Gaussian smearing of 0.1 eV and no search for lower electronic states. The program then solved that slab again with Fermi–Dirac occupations at 300 K, on k-points that it chose for an error of 1% in the resistance (364 inequivalent ones in r²SCAN, where the table of runs counts the first run's). Each crystal's potential comes from a bulk run of its own. The plane waves fade out smoothly around 390 eV in r²SCAN, 390 eV in PBEsol and 570 eV in LAK. The conductance per area, G, is averaged over the electrons' energies at 300 K, with the atoms at rest, and is summed over 1,012 inequivalent k-points in r²SCAN, which the program refined. With G₁ and G₂ the perfect crystals' ballistic conductances, the specific resistance is 1/G − (1/G₁ + 1/G₂)/2, a formula that takes the arriving electrons' directions to be randomised. 1 fΩ m² is 10⁻¹⁵ Ω m². Those sizes and methods are of the cell with 2.68 guests per nm². The clean boundary has the same cutoffs, in its own repeat.", "structure_found_by": "The clean boundary is flat, ordered and at 0 K. 1,721 trials on interatomic potentials, ranked by the learned potential PET-MAD, proposed its forms, at the crystal's own composition. r²SCAN relaxed the best in a periodic bicrystal, whose boundaries are about 13 Å apart, and this is the lowest that ended soundly, or the simplest that ties with it. It was then set between two perfect crystals at r²SCAN's lattice, which were held at the offset of that bicrystal's grains, and r²SCAN relaxed the 20 Å between them again, in a slab with about 7 Å or more of each. At 0.89 guests per nm², a learned potential proposed the guest's sites, r²SCAN relaxed 6 of them, and the lowest sound one was taken. Each denser cell starts from that site in a smaller repeat, with no new search, so it needn't be the lowest form at its coverage, and whether it would form wasn't calculated. Every cell was relaxed as a bicrystal with guests at one of its two boundaries, whose grains could part and slide, and then between perfect crystals as the clean one was. The guests are an ordered array, and not a random one. The dilute guest had no moment over 0.1 μB, so no cell has spin.", "tests": "On 15 ordered grain boundaries in 11 conductors, 25 Å of each crystal in the slab changed the resistance by at most 0.5%. Relaxing a region about 10 Å thicker around each of those boundaries changed its resistance by at most 2%. As a second code, SIESTA with TBtrans repeated 200 of our smaller ordered boundaries in PBEsol, on the same structures and by the same formula. Of those, 95 had a guest, and 183 were drawn at random. It gave no result on 2 more. Our DFT code's whole resistance differed from SIESTA's by a median 1.3%, and by at most 20%. In seven null tests, in which the guest was the host's own atom in a shaken supercell, the resistance came within 1.5% of the clean boundary's, and our margin for a real change is twice that. Without the refined run, what the guests add in the main method moved by a median 0.2% of the clean boundary's resistance, and by at most 3%, in 51 cells of 19 cases. A null test at copper's coherent twin was then 3.6% off, so without that run the margin is 7% at a boundary that reflects under a tenth.", "lab_check": "We found no usable measurement of what a known amount of an impurity adds to a boundary's resistance. On elemental metals' clean boundaries this method missed its lab check, as in earlier studies, since real polycrystals resisted up to several times as much.", "the_dilute_site": {"about": "In r²SCAN, PBEsol and RPBE, on r²SCAN's structures, scaled to each method's lattice, at a fixed length and at 0 K. A negative energy favours the boundary over the guest's lowest such site in the bulk. In 20 tests, twice the area moved such an energy by about 0.04 eV on average (3 to 6% of the mean size), and by 0.2 eV at most. The lab check above isn't of these energies.", "sort": "an added atom", "distance_from_the_boundary's_plane_A": 2.73, "segregation_energy_eV": {"r²SCAN": -0.41, "PBEsol": -0.37, "RPBE": -0.34}}, "by_coverage": [{"guests_per_nm2": 0.89, "guests'_spacing_along_their_rows_and_between_those_A": [9.1, 12.3], "results": {"r²SCAN": {"specific_resistance_fOhm_m2": 1.81, "conductance_per_fOhm_m2": 0.2824, "perfect_crystal's_ballistic_conductance_per_fOhm_m2": 0.576, "percent_of_channels_reflected": 51.0, "program's_estimate_of_the_k_sum's_error_in_the_conductance_percent": 0.7}, "PBEsol": {"specific_resistance_fOhm_m2": 1.76, "conductance_per_fOhm_m2": 0.2865, "perfect_crystal's_ballistic_conductance_per_fOhm_m2": 0.579, "percent_of_channels_reflected": 50.5, "program's_estimate_of_the_k_sum's_error_in_the_conductance_percent": 0.8}, "LAK": {"specific_resistance_fOhm_m2": 1.83, "conductance_per_fOhm_m2": 0.2799, "perfect_crystal's_ballistic_conductance_per_fOhm_m2": 0.575, "percent_of_channels_reflected": 51.3, "program's_estimate_of_the_k_sum's_error_in_the_conductance_percent": 0.7}}, "clean_boundary's_specific_resistance_fOhm_m2": {"r²SCAN": 1.54, "PBEsol": 1.48, "LAK": 1.57}, "added_resistance_fOhm_m2": {"r²SCAN": 0.27, "PBEsol": 0.28, "LAK": 0.26}, "added_as_percent_of_the_clean": {"r²SCAN": 17, "PBEsol": 19, "LAK": 17}, "agreement": "All 3 methods with a value have it raise the resistance, by 17% to 19%.", "in_r²SCAN": {"guest's_neighbours_within_1.25_times_its_shortest_bonds_A": {"Al": [2.03, 2.04, 2.04, 2.06], "Sc": [2.24, 2.26]}, "widening_over_the_clean_boundary_A": 0.03, "grains'_slide_from_the_start_A": 0.0, "largest_change_in_a_distance_under_3.5_A_from_the_start_A": 0.02, "guest's_Bader_charge_e": "left out, as the program doubted its basins"}}, {"guests_per_nm2": 2.68, "guests'_spacing_along_their_rows_and_between_those_A": [4.1, 9.1], "results": {"r²SCAN": {"specific_resistance_fOhm_m2": 2.44, "conductance_per_fOhm_m2": 0.2396, "perfect_crystal's_ballistic_conductance_per_fOhm_m2": 0.576, "percent_of_channels_reflected": 58.4, "program's_estimate_of_the_k_sum's_error_in_the_conductance_percent": 0.6}, "PBEsol": {"specific_resistance_fOhm_m2": 2.33, "conductance_per_fOhm_m2": 0.2462, "perfect_crystal's_ballistic_conductance_per_fOhm_m2": 0.579, "percent_of_channels_reflected": 57.4, "program's_estimate_of_the_k_sum's_error_in_the_conductance_percent": 0.6}, "LAK": {"specific_resistance_fOhm_m2": 2.48, "conductance_per_fOhm_m2": 0.2369, "perfect_crystal's_ballistic_conductance_per_fOhm_m2": 0.574, "percent_of_channels_reflected": 58.8, "program's_estimate_of_the_k_sum's_error_in_the_conductance_percent": 0.6}}, "clean_boundary's_specific_resistance_fOhm_m2": {"r²SCAN": 1.54, "PBEsol": 1.48, "LAK": 1.57}, "added_resistance_fOhm_m2": {"r²SCAN": 0.9, "PBEsol": 0.85, "LAK": 0.91}, "added_as_percent_of_the_clean": {"r²SCAN": 58, "PBEsol": 58, "LAK": 58}, "agreement": "All 3 methods with a value have it raise the resistance, by 58%.", "in_r²SCAN": {"guest's_neighbours_within_1.25_times_its_shortest_bonds_A": {"Al": [2.01, 2.05, 2.05, 2.06], "Sc": [2.25, 2.26]}, "widening_over_the_clean_boundary_A": 0.07, "grains'_slide_from_the_start_A": 0.02, "largest_change_in_a_distance_under_3.5_A_from_the_start_A": 0.15, "guest's_Bader_charge_e": "left out, as the program doubted its basins"}}], "the_boundary": {"about": "In r²SCAN, for the clean boundary in the periodic bicrystal. A bond joins unlike atoms within 3.61 Å. An atom is disturbed if its neighbours lie, as a root mean square, over a tenth of the shortest bond from their places in either grain.", "lattice_constants_A": [4.087, 4.087, 4.087], "energy_J_m2": 0.9, "excess_volume_A3_per_A2": 0.41, "repeat's_area_A2": 37.3, "the_boundary's_plane_is": "a glide plane", "disturbed_atoms_per_nm2": 26.8, "net_bonds_missing_per_nm2": 0.0, "shortest_distances_A": {"bicrystal": {"Al–Al": 2.56, "Al–Sc": 2.85, "Sc–Sc": 4.0}, "bulk": {"Al–Al": 2.89, "Al–Sc": 2.89, "Sc–Sc": 4.09}}}, "structure_at_2.68_guests_per_nm2": {"guest's_place_among_the_atoms_between_counted_from_0": 26, "repeat_in_the_plane_A": [[4.0866, 0.0, 0.0], [0.0, 9.1379, 0.0]], "lower_crystal": {"fills_the_heights_below_A": 3.408, "vectors_A": [[4.0866, 0.0, 0.0], [0.0, 9.1379, 0.0], [0.0, -3.6552, 1.8276]], "atoms_A": [["Sc", 0.001, 1.368, 4.778], ["Al", 2.044, -0.459, 5.692], ["Al", 2.044, 2.282, 6.606], ["Al", 0.001, 0.454, 7.52]]}, "atoms_between_A": [["Al", 0.001, 7.761, 3.866], ["Al", 2.044, 3.197, 3.879], ["Al", 2.044, 5.933, 4.783], ["Sc", 0.001, 1.37, 4.785], ["Al", 0.001, 4.109, 5.708], ["Al", 2.044, 8.675, 5.682], ["Sc", 0.001, 6.841, 6.61], ["Al", 2.044, 2.291, 6.612], ["Al", 0.001, 0.451, 7.53], ["Al", 2.044, 5.021, 7.549], ["Al", 2.044, 7.781, 8.404], ["Sc", 0.001, 3.185, 8.455], ["Al", 2.044, 1.371, 9.334], ["Al", 0.001, 5.907, 9.37], ["Sc", 0.001, 8.679, 10.278], ["Al", 2.044, 4.111, 10.348], ["Al", 2.044, 6.757, 10.913], ["Al", 0.001, 2.337, 11.283], ["Al", 2.044, 0.64, 11.948], ["Sc", 0.001, 5.265, 12.349], ["Al", 2.044, 3.108, 12.998], ["Al", 2.044, 7.605, 13.31], ["Sc", 0.001, 0.837, 14.064], ["Al", 2.044, 5.221, 14.522], ["Al", 0.001, 6.924, 15.122], ["Al", 2.044, 2.359, 15.491], ["C", 0.001, 8.755, 15.952], ["Al", 2.044, 8.784, 16.061], ["Sc", 0.001, 4.177, 16.219], ["Al", 0.001, 1.382, 17.018], ["Al", 2.044, 5.949, 17.147], ["Sc", 0.001, 7.773, 17.984], ["Al", 2.044, 3.227, 18.052], ["Al", 2.044, 0.489, 18.898], ["Al", 0.001, 5.033, 18.955], ["Sc", 0.001, 2.287, 19.839], ["Al", 2.044, 6.882, 19.869], ["Al", 0.001, 8.693, 20.754], ["Al", 2.044, 4.122, 20.785], ["Al", 2.044, 1.379, 21.676], ["Sc", 0.001, 5.956, 21.692], ["Al", 0.001, 3.203, 22.599], ["Al", 2.044, 7.78, 22.592]], "upper_crystal": {"fills_the_heights_above_A": 23.06, "vectors_A": [[-4.0866, 0.0, 0.0], [0.0, -9.1379, 0.0], [0.0, 3.6552, 1.8276]], "atoms_A": [["Sc", 0.001, 2.294, 19.862], ["Al", -2.043, 4.121, 20.775], ["Al", -2.043, 1.38, 21.689], ["Al", 0.001, 3.207, 22.603]]}}, "run_times": ["r²SCAN relaxation between two leads, in our DFT code, 3 runs (74 to 223 atoms): 8 to 14 s each on one H200.", "r²SCAN relaxation of a bicrystal and its third vector, in our DFT code, 2 runs (168 to 169 atoms): 9 to 11 s each on one H200.", "r²SCAN transmission in our DFT code, 3 runs (106 to 319 atoms): 76 to 1,240 s each on one H200.", "PBEsol transmission in our DFT code, 3 runs (106 to 319 atoms): 128 to 767 s each on one H200.", "LAK transmission in our DFT code, 3 runs (106 to 319 atoms): 120 to 4,428 s each on one H200.", "r²SCAN relaxation of a bicrystal and its third vector, in our DFT code, 2 runs (56 to 57 atoms): 24 to 41 s each on 16 vCPUs (AMD EPYC)."]}